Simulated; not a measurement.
{"formula": "Ba4InSi", "space_group": "P-1", "property": "a calculation that gave no result", "of": {"calculation": "the spins' linear response", "settings": {"transition": "Curie", "functional": "r2SCAN"}}, "method": {"name": "the spins' linear response, for the crystal as relaxed in r²SCAN", "program": "dft"}, "caution": "The crystal's structure or ground state is in some doubt; see the notes after the results.", "structure": {"cell": {"a": 6.939, "b": 8.805, "c": 9.714, "alpha": 113.29, "beta": 103, "gamma": 96.59}, "sites": [["Ba", "2i", 0.031, 0.2734, 0.463], ["Ba", "2i", 0.0991, 0.2154, 0.8505], ["Ba", "2i", 0.3917, 0.6113, 0.2606], ["Ba", "2i", 0.4327, 0.0836, 0.2103], ["In", "2i", 0.2025, 0.6451, 0.8712], ["Si", "2i", 0.3184, 0.9951, 0.4932]], "relaxed_in": "r²SCAN", "starting_structure": "a calculated one from the Alexandria database"}, "ground_state": {"method": "r²SCAN", "program": "dft", "energy_above_hull_meV_per_atom": 34, "magnetic_order": "ferrimagnetic"}, "notes_on_the_results": {"notes": ["The calculation in r²SCAN gave no ordering temperature. The response couldn't be completed, as happens where a moment dies on the finer mesh or the state is unstable, so there are no values.", "The remaining notes are on the crystal's structure and ground state.", "The crystal's relaxation began in space group C2/c with 12 atoms in the primitive cell, and didn't keep that symmetry.", "DFT often gives a metal weak moments that the real one lacks, so this one's may not be real."]}, "run_times": {"this_calculation": ["r²SCAN single point (24 atoms, 18 k-points, spin-polarised, light settings): 15 s on 16 vCPUs (AMD EPYC).", "r²SCAN single point with exchange couplings, stopped by an error (24 atoms, 112 k-points, spin-polarised): 6.8 min on 32 vCPUs (AMD EPYC).", "Together these used 3.7 vCPU-hours."]}}